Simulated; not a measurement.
{"series": "on bare Co(0001): first WL₆ dissociates at its bond to L; and in this step the fragment gives L to the face", "what_changes": "the ligand L", "about": "These values are gathered from the members' own records, and the series may have further members that aren't given here. A pair of members is compared in the methods that have both. The methods disagree on it if two put it in opposite orders, each by more than any stated margin, and it's otherwise too close to tell if one is within that margin. Signs are counted likewise. A percentage is null where the mean size is within the margin. Agreement between methods doesn't show that they're right.", "quantities": [{"quantity": "the barrier from the lowest earlier minimum on the surface to the saddle, in eV", "methods_and_checks": ["Plane-wave PAW DFT on slabs in the DFT code, with no zero-point terms. A learned potential proposed the structures, r²SCAN+rVV10 converged them, and any other method is a single point on those. This sort of step hasn't been checked against measurements. Where 17 of our saddles' energies from the gas were set against experiments, mostly for small molecules on silicon and metals, r²SCAN+rVV10 was off by 0.38 eV on average (70% of their mean size), and too low in 16. On the same structures the error was 0.30 eV (55%) in rev-vdW-DF2, 0.28 eV (51%) in RPBE. The methods' agreement is therefore also counted without them."], "members": [{"member": "CO", "note": "Its own record lists a doubt. Its saddle is very loose, or another motion's.", "r²SCAN+rVV10": 0.42, "rev-vdW-DF2": 0.45, "RPBE": 0.26}, {"member": "F", "r²SCAN+rVV10": 0.08, "rev-vdW-DF2": 0.11, "RPBE": -0.02}], "agreement": {"margin": 0.03, "rev-vdW-DF2 against r²SCAN+rVV10": {"on_each_member's_sign": {"agree": 2, "disagree": 0}, "on_each_pair's_order": {"agree": 1, "disagree": 0}, "mean_difference": 0.03, "mean_absolute_difference_as_percent_of_the_mean_size": 12.0, "mean_absolute_difference_in_changes_between_members_as_percent_of_their_mean_size": 0.0}, "RPBE against r²SCAN+rVV10": {"on_each_member's_sign": {"agree": 1, "disagree": 0, "too_close_to_tell": 1}, "on_each_pair's_order": {"agree": 1, "disagree": 0}, "mean_difference": -0.13, "mean_absolute_difference_as_percent_of_the_mean_size": 52.0, "mean_absolute_difference_in_changes_between_members_as_percent_of_their_mean_size": 17.6}}}, {"quantity": "the largest rise on the whole way from the reactants to the products, any desorption included, in eV", "methods_and_checks": ["Plane-wave PAW DFT on slabs in the DFT code, with no zero-point terms. A learned potential proposed the structures, r²SCAN+rVV10 converged them, and any other method is a single point on those. This sort of step hasn't been checked against measurements. Where 17 of our saddles' energies from the gas were set against experiments, mostly for small molecules on silicon and metals, r²SCAN+rVV10 was off by 0.38 eV on average (70% of their mean size), and too low in 16. On the same structures the error was 0.30 eV (55%) in rev-vdW-DF2, 0.28 eV (51%) in RPBE. The methods' agreement is therefore also counted without them."], "members": [{"member": "CO", "note": "Its own record lists a doubt. Its saddle is very loose, or another motion's.", "r²SCAN+rVV10": 0.42, "rev-vdW-DF2": 0.45, "RPBE": 0.26}, {"member": "F", "r²SCAN+rVV10": 0.08, "rev-vdW-DF2": 0.11, "RPBE": -0.02}], "agreement": {"margin": 0.03, "rev-vdW-DF2 against r²SCAN+rVV10": {"on_each_member's_sign": {"agree": 2, "disagree": 0}, "on_each_pair's_order": {"agree": 1, "disagree": 0}, "mean_difference": 0.03, "mean_absolute_difference_as_percent_of_the_mean_size": 12.0, "mean_absolute_difference_in_changes_between_members_as_percent_of_their_mean_size": 0.0}, "RPBE against r²SCAN+rVV10": {"on_each_member's_sign": {"agree": 1, "disagree": 0, "too_close_to_tell": 1}, "on_each_pair's_order": {"agree": 1, "disagree": 0}, "mean_difference": -0.13, "mean_absolute_difference_as_percent_of_the_mean_size": 52.0, "mean_absolute_difference_in_changes_between_members_as_percent_of_their_mean_size": 17.6}}}, {"quantity": "the reaction energy, in eV"}]}